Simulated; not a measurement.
{"material": "amorphous SiO₂/largely crystalline HfO₂ with an oxide layer of 50% Bi and 50% La", "family": "dipole layers between amorphous silica and largely crystalline hafnia", "design": {"dopant": "La", "codopant": "Bi", "share": 50}, "added_cations_1e14_per_cm2": {"Bi": 3.63, "La": 3.63}, "method": "Learned potentials made this structure. NEP89 quenched the two films, and PET-MAD relaxed them, and then, with every mass set to 25 u, melted the middle of the stack at 5000 K, held it at 3200 K for 4.5 ps, cooled it to 1400 K in 9 ps and then to 100 K, and relaxed it. r²SCAN at 500 eV (PAW, Γ point, dipole correction) then relaxed it for up to 12 steps, towards 0.12 eV/Å. Atoms tagged 0 stayed where the potentials put them, and those tagged 2 moved as one body. The undoped stacks' and crystalline oxides' values were calculated beforehand in the DFT code, with the same PAW files. A threshold shift is the vacuum step of a blank, which is the same stack with a layer of HfO₂, less this stack's.", "check_against_measurements": "This method missed its check: for six elements, differences between mean shifts were 0.32 V off, where 0.25 was allowed and predicting no change gives 0.44. That supports a large change's direction, and not its size. The other quantities are unchecked. No measured shift was compared for Bi.", "limits": "There is no silicon channel, gate metal or fixed charge, and the layer was put at the interface by hand. The potentials have no explicit long-range electrostatics. PET-MAD's energies favour large dipoles more than r²SCAN's do, so it probably exaggerates differences between layers. The slab's free faces can set its gap. The melt's height is fixed by an assumed volume for each oxide, which the added thickness mostly repeats.", "note": "This is one small glass. Its step scatters from glass to glass by 0.6 to 1.2 V, depending on the layer, so only the mean of many is a prediction. A state's shares are as the DFT code divides it among the atoms, and another division would give other shares.", "zero_of_the_shifts": "The blank only adds HfO₂ to HfO₂, which should shift nothing, yet its vacuum step lies 0.26 ± 0.05 V from that of the stack with no layer, for an unknown cause. So the zero of these shifts is unsure by about that much, and those from the blank were mostly more negative than the measured ones.", "threshold_shift_of_all_cells_V": {"mean": -0.727, "standard_error": 0.077, "cells": 128, "mean_from_the_stack_with_no_layer": -0.463}, "r2SCAN": {"vacuum_step_hafnia_less_silica_eV": -0.717, "slab_gap_eV": 3.883, "highest_filled_state_shares": {"Si": 0.01, "O": 0.84, "Hf": 0.03, "La": 0.01, "Bi": 0.12}, "lowest_empty_state_shares": {"Si": 0.03, "O": 0.45, "Hf": 0.04, "La": 0.1, "Bi": 0.39}, "threshold_shift_V": -1.305, "largest_force_left_eV_per_angstrom": 0.108, "dopants": {"Bi": {"effective_coordination_number": 3.5, "oxygen_bond_angstrom": 2.175, "share_of_its_oxygens_on_Si": 0.29, "share_of_its_oxygens_on_Hf": 0.64}, "La": {"effective_coordination_number": 5.29, "oxygen_bond_angstrom": 2.413, "share_of_its_oxygens_on_Si": 0.32, "share_of_its_oxygens_on_Hf": 0.63}}, "Si_O_Si_bridges": 44, "oxygens_on_one_Si": 8, "O_O_bonds": 0}, "structure_from_the_learned_potentials": {"cell_angstrom": [10.5, 10.5, 30.0], "elements": "Si O Si O Si O Si Si O O O Si O Si O O O Si O O O O Si O Si O O O O Si O O O O O O Si Si Si Si Si O O O O O Si O O O O O O O O O Si O O O Si Si O O O Si O Si O O Si Si O O Hf Hf O O Hf O Hf O O O O Hf Hf O Hf O Hf O O Hf O O O O O Hf O Hf O O O O Hf O O O O Hf O O Hf O O Hf Hf O O Hf O Hf Hf O Hf O O O Hf O O O Hf O O O O O O Hf Hf O La O O O La O O Bi O La Bi O Bi O Bi O O O La O", "tags": "01010000111111011111110110011001001011101000011110000010000101001101001012122112212112211222111221112121111122121111221112221212122122122212122211111111111111111111", "positions_angstrom": [[3.743, 9.258, 7.456], [6.631, 2.817, 12.1], [0.996, 9.025, 6.614], [4.573, 1.49, 11.229], [5.669, 6.847, 7.622], [3.729, 0.395, 7.669], [1.188, 6.043, 6.295], [9.689, 3.949, 6.064], [4.14, 9.258, 13.738], [2.722, 5.84, 14.784], [9.395, 6.542, 18.924], [8.732, 1.233, 9.494], [1.444, 7.23, 10.234], [1.41, 3.78, 10.93], [6.398, 7.084, 9.047], [4.762, 4.1, 10.892], [5.227, 1.307, 13.88], [9.193, 5.1, 13.891], [0.274, 4.447, 10.005], [8.841, 10.446, 10.481], [8.21, 4.879, 15.151], [0.607, 2.797, 11.938], [3.985, 4.706, 6.416], [9.068, 1.274, 12.77], [5.78, 1.474, 12.395], [5.349, 4.508, 5.491], [6.988, 3.467, 7.324], [8.898, 2.517, 10.479], [1.252, 7.082, 12.869], [10.188, 5.199, 8.729], [9.614, 4.097, 7.691], [6.218, 9.275, 16.194], [8.946, 6.193, 9.014], [3.477, 3.138, 6.655], [2.159, 5.007, 11.632], [4.702, 2.614, 8.737], [6.125, 4.345, 11.734], [8.007, 7.728, 12.599], [4.135, 2.767, 10.238], [4.295, 1.884, 7.352], [9.491, 2.651, 11.994], [2.595, 9.152, 6.307], [4.532, 5.652, 7.667], [8.241, 4.316, 5.358], [0.747, 9.041, 8.225], [2.527, 2.879, 10.173], [2.147, 6.636, 11.593], [7.137, 5.157, 10.768], [8.907, 6.553, 13.238], [8.18, 1.117, 6.32], [0.695, 7.567, 5.948], [9.844, 1.242, 8.329], [0.072, 10.287, 6.126], [0.232, 5.026, 5.477], [1.974, 9.729, 10.734], [2.716, 5.594, 5.891], [6.854, 4.629, 6.173], [5.634, 1.477, 6.54], [7.288, 1.22, 8.731], [8.919, 3.93, 12.79], [9.772, 1.103, 6.678], [8.372, 10.493, 12.038], [5.046, 8.304, 7.119], [3.22, 8.6, 8.849], [8.009, 7.613, 10.981], [7.628, 6.47, 9.925], [6.85, 6.189, 6.683], [1.705, 8.704, 9.537], [0.929, 5.877, 7.906], [10.278, 2.436, 5.88], [1.259, 6.349, 14.323], [7.044, 1.832, 7.235], [4.002, 8.331, 16.445], [3.019, 3.134, 22.629], [5.589, 1.414, 18.821], [1.77, 6.626, 24.215], [5.874, 4.881, 24.639], [9.187, 10.19, 19.099], [2.977, 10.217, 20.455], [0.624, 4.877, 24.642], [1.771, 3.128, 24.215], [0.523, 1.126, 17.312], [8.269, 3.128, 22.63], [4.151, 1.383, 20.959], [4.173, 3.083, 18.806], [9.682, 8.376, 23.111], [7.021, 3.129, 24.216], [6.538, 10.112, 18.772], [3.136, 3.212, 20.542], [0.626, 8.377, 24.636], [4.433, 8.38, 23.111], [5.548, 10.13, 22.826], [4.292, 4.934, 20.926], [5.294, 8.617, 18.085], [6.75, 7.156, 17.889], [0.626, 1.379, 24.638], [8.268, 6.632, 22.629], [9.452, 1.461, 21.027], [1.374, 6.969, 19.427], [4.57, 10.407, 15.387], [3.067, 4.882, 24.587], [8.116, 6.655, 20.549], [0.296, 6.625, 22.826], [9.715, 3.159, 19.086], [3.754, 8.417, 20.99], [1.084, 9.95, 19.979], [7.773, 10.022, 20.496], [1.424, 8.859, 17.599], [0.298, 3.129, 22.825], [3.017, 10.128, 22.628], [9.45, 8.329, 20.939], [9.683, 4.877, 23.112], [1.908, 1.911, 19.601], [4.172, 6.903, 18.829], [0.026, 1.213, 19.299], [5.008, 1.391, 16.819], [8.318, 1.382, 24.587], [1.769, 10.127, 24.213], [10.372, 8.459, 18.988], [1.786, 4.73, 20.575], [3.661, 7.144, 11.83], [9.683, 1.379, 23.112], [5.875, 1.379, 24.641], [7.019, 6.63, 24.214], [8.098, 3.118, 20.392], [3.068, 8.379, 24.586], [3.043, 6.55, 20.505], [3.067, 1.38, 24.581], [6.855, 8.208, 20.518], [8.315, 4.88, 24.584], [4.433, 4.88, 23.112], [9.492, 4.896, 21.023], [8.318, 8.379, 24.587], [8.267, 10.13, 22.63], [0.265, 4.977, 19.275], [5.547, 3.129, 22.827], [3.018, 6.629, 22.629], [5.876, 8.382, 24.638], [6.892, 1.392, 20.584], [0.294, 10.128, 22.826], [1.463, 4.489, 17.745], [4.435, 1.379, 23.11], [7.021, 10.129, 24.216], [5.547, 6.631, 22.824], [2.51, 2.411, 17.141], [6.922, 2.929, 18.585], [8.758, 9.173, 12.864], [6.723, 0.194, 12.0], [4.707, 6.977, 14.306], [5.873, 4.955, 13.209], [9.405, 8.69, 17.125], [2.357, 6.938, 17.067], [0.829, 7.431, 15.44], [4.119, 9.351, 11.524], [7.841, 7.786, 16.185], [4.011, 10.195, 18.782], [6.432, 3.723, 14.985], [2.677, 0.454, 15.691], [0.687, 9.921, 15.941], [7.064, 4.948, 20.302], [5.412, 5.125, 16.039], [0.247, 5.062, 14.306], [5.682, 4.986, 18.452], [6.545, 7.79, 13.19]]}, "structure_after_r2SCAN": {"cell_angstrom": [10.5, 10.5, 30.0], "elements": "Si O Si O Si O Si Si O O O Si O Si O O O Si O O O O Si O Si O O O O Si O O O O O O Si Si Si Si Si O O O O O Si O O O O O O O O O Si O O O Si Si O O O Si O Si O O Si Si O O Hf Hf O O Hf O Hf O O O O Hf Hf O Hf O Hf O O Hf O O O O O Hf O Hf O O O O Hf O O O O Hf O O Hf O O Hf Hf O O Hf O Hf Hf O Hf O O O Hf O O O Hf O O O O O O Hf Hf O La O O O La O O Bi O La Bi O Bi O Bi O O O La O", "tags": "01010000111111011111110110011001001011101000011110000010000101001101001012122112212112211222111221112121111122121111221112221212122122122212122211111111111111111111", "positions_angstrom": [[3.743, 9.258, 7.456], [6.608, 3.087, 12.081], [0.996, 9.025, 6.614], [4.528, 1.711, 11.238], [5.669, 6.847, 7.622], [3.729, 0.395, 7.669], [1.188, 6.043, 6.295], [9.689, 3.949, 6.064], [3.99, 9.766, 13.683], [2.376, 6.413, 14.745], [8.858, 7.608, 18.606], [8.73, 1.304, 9.512], [1.381, 7.281, 10.174], [1.389, 3.896, 10.985], [6.398, 7.084, 9.047], [4.752, 4.305, 10.768], [5.108, 1.802, 13.86], [8.906, 5.303, 13.955], [0.25, 4.509, 10.035], [8.777, 10.566, 10.563], [7.99, 4.842, 15.173], [0.58, 2.889, 11.968], [3.985, 4.706, 6.416], [9.002, 1.465, 12.807], [5.721, 1.787, 12.398], [5.349, 4.508, 5.491], [6.988, 3.467, 7.324], [8.888, 2.619, 10.469], [0.817, 7.231, 12.697], [10.188, 5.199, 8.729], [9.614, 4.097, 7.691], [5.906, 10.232, 16.166], [8.946, 6.193, 9.014], [3.477, 3.138, 6.655], [2.075, 5.147, 11.716], [4.702, 2.614, 8.737], [6.022, 4.586, 11.752], [7.728, 7.921, 12.478], [4.115, 2.942, 10.203], [4.295, 1.884, 7.352], [9.446, 2.835, 12.004], [2.595, 9.152, 6.307], [4.532, 5.652, 7.667], [8.241, 4.316, 5.358], [0.747, 9.041, 8.225], [2.509, 3.059, 10.164], [1.934, 6.777, 11.622], [7.129, 5.354, 10.867], [8.35, 6.716, 13.354], [8.18, 1.117, 6.32], [0.695, 7.567, 5.948], [9.844, 1.242, 8.329], [0.072, 10.287, 6.126], [0.232, 5.026, 5.477], [1.952, 9.824, 10.667], [2.716, 5.594, 5.891], [6.854, 4.629, 6.173], [5.634, 1.477, 6.54], [7.288, 1.22, 8.731], [8.97, 4.17, 12.766], [9.772, 1.103, 6.678], [8.259, 10.693, 12.099], [5.046, 8.304, 7.119], [3.22, 8.6, 8.849], [8.12, 7.751, 10.914], [7.664, 6.565, 9.932], [6.85, 6.189, 6.683], [1.702, 8.748, 9.528], [0.929, 5.877, 7.906], [10.278, 2.436, 5.88], [0.887, 6.861, 14.279], [7.044, 1.832, 7.235], [3.649, 9.322, 16.398], [2.399, 4.235, 22.308], [4.962, 2.461, 18.647], [1.15, 7.727, 23.894], [5.254, 5.981, 24.318], [8.66, 11.272, 18.699], [2.369, 11.334, 20.154], [0.004, 5.978, 24.32], [1.151, 4.229, 23.894], [0.076, 2.186, 16.938], [7.649, 4.228, 22.308], [3.602, 2.497, 20.635], [3.539, 4.114, 18.477], [9.062, 9.477, 22.79], [6.401, 4.229, 23.894], [6.077, 11.293, 18.518], [2.491, 4.294, 20.22], [0.006, 9.478, 24.314], [3.813, 9.481, 22.79], [4.928, 11.231, 22.504], [3.679, 5.986, 20.61], [4.977, 9.628, 18.124], [6.32, 8.052, 17.763], [0.006, 2.479, 24.317], [7.648, 7.732, 22.307], [8.856, 2.473, 20.672], [0.825, 8.029, 19.098], [4.126, 11.06, 15.277], [2.447, 5.982, 24.266], [7.515, 7.739, 20.171], [-0.324, 7.726, 22.504], [9.139, 4.215, 18.787], [3.137, 9.513, 20.706], [0.502, 10.971, 19.634], [7.3, 11.179, 20.175], [0.928, 9.912, 17.255], [-0.322, 4.229, 22.504], [2.397, 11.228, 22.306], [8.812, 9.433, 20.588], [9.063, 5.977, 22.791], [1.339, 2.856, 19.404], [3.705, 7.964, 18.69], [-0.525, 2.292, 18.918], [4.468, 2.35, 16.575], [7.698, 2.483, 24.266], [1.149, 11.228, 23.891], [9.838, 9.52, 18.646], [1.161, 5.811, 20.323], [3.382, 7.393, 11.968], [9.063, 2.48, 22.79], [5.255, 2.479, 24.319], [6.399, 7.73, 23.893], [7.515, 4.192, 20.087], [2.448, 9.479, 24.264], [2.456, 7.635, 20.233], [2.447, 2.481, 24.259], [6.221, 9.34, 20.063], [7.695, 5.98, 24.262], [3.813, 5.98, 22.791], [8.899, 5.999, 20.692], [7.698, 9.48, 24.266], [7.647, 11.231, 22.309], [-0.304, 6.031, 18.981], [4.927, 4.23, 22.506], [2.398, 7.73, 22.307], [5.256, 9.482, 24.317], [6.314, 2.503, 20.35], [-0.326, 11.228, 22.504], [0.953, 5.384, 17.567], [3.815, 2.479, 22.788], [6.401, 11.23, 23.895], [4.927, 7.731, 22.503], [2.033, 3.536, 16.666], [6.326, 3.96, 18.291], [8.482, 9.332, 12.927], [6.635, 0.48, 12.064], [4.479, 7.233, 14.131], [5.603, 5.178, 13.185], [8.928, 9.671, 16.769], [1.932, 8.05, 16.844], [0.489, 8.161, 15.148], [4.115, 9.572, 11.5], [7.343, 8.686, 16.007], [3.553, 11.201, 18.59], [6.041, 3.976, 15.218], [2.241, 1.303, 15.33], [0.25, 10.989, 15.592], [6.483, 6.009, 20.041], [5.086, 5.704, 15.886], [-0.084, 5.558, 14.488], [5.053, 5.997, 18.24], [6.154, 8.099, 12.653]]}, "run_times": ["melt and quench of 2 cells with the learned potential PET-MAD, 64 runs (164 atoms): 2,328 to 7,603 s each on 4 vCPUs (AMD EPYC, Intel Xeon).", "r²SCAN relaxation, 128 runs (164 atoms): 131 to 1,027 s each on 16 vCPUs (AMD EPYC, Intel Xeon).", "HSE06 single point, 4 runs (164 atoms): 417 to 1,067 s each on 16 vCPUs (AMD EPYC, Intel Xeon)."]}